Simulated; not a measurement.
{"formula": "K2In2Te3", "space_group": "C2/m", "property": "band gap", "method": {"name": "HSE06, without phonons or spin–orbit coupling, but for the values that name the coupling", "program": "dft", "known_error": "In our tests on 150 semiconductors to which it gave 1 to 4 eV, HSE06 missed the measured gap by 0.3 eV on average, and was up to about 1 eV too narrow in ionic ones."}, "notes": ["The change that spin–orbit coupling makes to the gap is from HSE06 made self-consistent with it.", "In our tests on 16 gaps under 4 eV, HSE06 with the coupling was 0.2 eV narrower than measured on average, and it can be 1 eV narrower in an ionic crystal.", "Coordinates of k are in the reciprocal axes of the conventional cell."], "structure": {"cell": {"a": 7.885, "b": 13.646, "c": 10.042, "beta": 105.11}, "sites": [["K", "2a", 0, 0, 0], ["K", "2d", 0, 0.5, 0.5], ["K", "4g", 0, 0.3356, 0], ["In", "8j", 0.0472, 0.1671, 0.6427], ["Te", "4i", 0.2511, 0, 0.7571], ["Te", "8j", 0.2462, 0.1672, 0.2408]], "relaxed_in": "r²SCAN+rVV10", "starting_structure": "a calculated one, made by putting other elements into a structure from the Materials Project or the Crystallography Open Database and relaxing it with the learned potential PET-OMat"}, "values": {"band_gap_eV": 1.63, "gap_type": "direct", "valence_top_at": "zone-boundary point k = (0, 0, 0.5)", "conduction_bottom_at": "zone-boundary point k = (0, 0, 0.5)", "least_direct_gap_eV": 1.63, "band_gap_with_spin_orbit_eV": 1.51, "least_direct_gap_with_spin_orbit_eV": 1.51}, "ground_state": {"method": "r²SCAN+rVV10", "program": "dft", "energy_above_hull_meV_per_atom": 0, "band_gap_eV": 1.32, "band_gap_with_spin_orbit_eV": 1.22, "magnetic_order": "none"}, "run_times": {"this_property": ["HSE06 single point with band energies (14 atoms, 30 k-points, bands at 5 k-points): 86 s on 32 vCPUs (AMD EPYC).", "HSE06 single point with band energies (14 atoms, 12 k-points, bands at 1 k-point): 11 s on 16 vCPUs (AMD EPYC).", "HSE06+SOC single point with band energies (14 atoms, 12 k-points, bands at 1 k-point): 67 s on 32 vCPUs (AMD EPYC).", "Together these used 85 vCPU-minutes."]}}